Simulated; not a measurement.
{"film": "amorphous In–Hf oxide (In:Hf = 5:1)", "defect": "one added H", "series": "Added H atoms in amorphous In–Hf oxide (In:Hf = 5:1), from site to site", "method": "Plane-wave PAW DFT in our DFT code, at the one k-point (¼, ¼, ¼) and at the film's own fixed lattice. r²SCAN found the structures, with the middle of a smooth cutoff at 330 eV in the searches and then at 540 eV. HSE06, DD-PBE0 and HISS are single points at those structures, at 510 eV. DD-PBE0 has 1/ε∞ = 0.243 of exact exchange, by the film's calculated ε∞, and HISS is a double range-separated hybrid. An even number of electrons was relaxed without spin, and then tested for a lower magnetic state in r²SCAN, but in the hybrids only at saddles with a narrow gap. \"HSE06, relaxed\" is no single point, but has each structure converged again in HSE06. At each charge DFT relaxed starting structures about the site, and for a full shell that stayed there a learned potential proposed more. The lowest form at the site was taken, which needn't be the lowest in the cell. Where hops were searched, it then settled, step by step, into any lower minimum that it reaches with its electrons kept, either over less than 0.2 eV or, if that minimum is no hop away, by a way no higher than its lowest hop. Values are for the settled form unless they say otherwise. H was searched throughout one sphere, of radius 3.5 Å about an O, so its forms lie at different places. At +1 it's a hydroxyl. At −1 it was searched as H⁻ on metal, and separately as a hydroxyl beside two electrons that metals trap within 4.2 Å of the H, and a level takes the lower of those in each method unless it says otherwise. That second search mostly began by drawing two metals together as the O between them made way, or by making room for a lone pair on any Sn, Sb or Ge. It had no learned potential, hops or settling, so how fast its form arises is unknown, and charge 0 wasn't started from it. A hop moves an O or H by over 1.5 Å to another site, or changes what an H is bonded to. It keeps any trapped electrons at every minimum and saddle on its way, and in r²SCAN has a barrier back of at least 0.15 eV. Its barrier is r²SCAN's highest saddle over the start, with no zero-point energy or correction for images. Where it has several, those within 0.1 eV of that one were tested too, and some lower ones, as where its prefactor is large. Its rate adds the waiting time over any of them that lengthens the wait by a quarter or more in some method. An untested one may still be the slowest. A rate is along that one way, and counts no time in any minimum but the start. A hop's end may fall further. A single hop may be undone, so these aren't the activation energies of diffusion. Climbing-image nudged elastic bands (NEBs) ran towards the likeliest neighbouring minima. A saddle was sought at each hump, and any that converged was relaxed down both sides, until saddles, or NEBs with no hump, joined the two ends, or a few rounds had run. The lowest hops found are given, with each sort of end in turn. Rates are from harmonic transition-state theory with quantum modes and no thermal expansion, times Skodje and Truhlar's tunnelling factor for a parabolic barrier. A prefactor is one saddle's rate divided by exp(−barrier/kT), so it includes the zero-point energy, which the barrier leaves out. Every method's rate has r²SCAN's prefactor, in which any other mode within 15 cm⁻¹ of zero counts as 15. The modes are the whole cell's, at the lower cutoff. Structures and charges are r²SCAN's. A metal counts as bonded to O and to H within 2.65 and 2.45 Å for In and 2.75 and 2.45 Å for Hf. A bond to O is broken or made if it passes that by 0.15 Å on both sides. Coordinates are in Å from the O, the vacant site, the H or the middle of two H.", "film's_making": "The film is modelled by 6 cubic and periodic cells of 155 atoms, with no surface and no hydrogen of their own. They're fully oxidised (In at +3, Hf at +4), so no cation dopes them, and they have no carriers. A learned potential cooled each from a melt, at 30 K/ps from 1,900 to 700 K, at no pressure. Its cations began mixed at random, and cells so small can't show whether they would separate. 5 more of this film's cells were dropped for beginning to crystallise. r²SCAN relaxed the cells to zero pressure, though a cube keeps a shear stress, mostly of 1 to 2 GPa, and aged them: it put a vacancy (neutral, and +2) or a proton at each O, or a hydride beside each metal atom, relaxed, undid that and relaxed again, and kept forms that were over 0.04 eV lower with no O–O or metal–metal bond. A wider search can still find lower ones. A sputtered or ALD film isn't made so, and its structure may differ.", "known_errors": "A random sample of defects was repeated, across some tens of amorphous oxides of In or Sn with various other cations. At the same structures, 55 r²SCAN barriers differed in VASP by 0.04 eV (root mean square; 5% of their mean). Against the RPA at the same structures, 227 barriers differed by 14% of their mean in r²SCAN, 8% in HSE06, 7% in DD-PBE0 and 18% in HISS (root mean squares). On average r²SCAN's were 7% lower, and HISS's 7% higher. The following tests are of the same methods in amorphous In–Ga–Zn oxides, and not in this film. At 34 sites r²SCAN's search was repeated with twice the effort and another seed. Of their 50 lowest barriers, 37 stayed within 0.05 eV. The rest moved by a median of 24%, and three several-fold, mostly as the defect began in another form. At the full cutoff and with opposite finite differences, 12 hops' r²SCAN prefactors moved by 0.08 of a decade (root mean square; 20%), but the harmonic approximation itself wasn't tested. Converged again in cells eight times as large, in r²SCAN at the lower cutoff, 61 barriers moved by 0.10 eV (root mean square; 12% of their mean), and most where the defect rearranges the film widely. Nine more had saddles whose filled level lay over r²SCAN's conduction edge or within 0.3 eV of it, and at least four of those ionised. Even with their electrons kept at the defect, the nine fell by 25% on average (17% in HSE06 at those structures), and two by over 75%. ", "lab_check": "Nothing that this method gives for defects in this film has been checked against measurements. Against six measured amorphous oxides with Sn or Mg, HSE06's gaps were on average 31% too narrow, and HISS's and DD-PBE0's 12 and 15% off (root mean squares). What follows is of the same method in oxides of In, Ga and Zn alone. We found no measurement of single hops in a film, or of H⁻'s, so only H⁺'s long-range diffusion was tested. For H⁺ in crystalline In₂O₃, HSE06's diffusivity at 450 °C was 6 times the measured one, within our bar of 30 times, but its activation energy was 44% (0.21 eV) too high, which misses our bar of 25%. In amorphous InGaZnO₄, HSE06's diffusivity (a geometric mean of eight cells) was off from four measured ones by a factor of 12 (from the logarithms' root mean square), within the bar of 30, being about 12 times too low at 100 °C and 19 times too high at 400. Its activation energy was 54% (0.44 eV) over the slope through those four, which misses the bar of 25%, and the other methods' were 46 to 68% over. The search was widened after the first comparison, in which HSE06 had a factor of 14 and 61%. The four are from one study, by way of a later paper's figure, of films rich in H whose ratio we took to be 1:1:1, and don't lie on one line: deuterium's slope up to 200 °C is 0.89 eV, and H's from 300 °C is 1.29. In crystalline ZnO, where we set no bar as measured slopes disagree, HSE06's diffusivity at 300 °C was about 85 times two measured ones, which traps may lower. Models of films' anneals and transistors' drift that were built on like calculations have missed their tests against measurements.", "cell": {"atoms": "In50 Hf10 O95", "side_Å": 12.62, "film's_density_g/cm³": 7.47}, "site": "cell 3, site 75, an O that was chosen at random, apart from its cell's others", "charges": [{"charge": "+1", "start": {"hydrogen_is": "a hydroxyl", "hydrogen": [{"nearest_O_Å": 1.031, "next_O_Å": 1.44, "between_those_O_Å": 2.47, "nearest_O's_metals": "In at 2.14 Å (5 O), In at 2.18 Å (6 O), In at 2.59 Å (6 O)", "Bader_charge_e": 0.62}]}, "search": "32 relaxations at neighbouring places, 43 NEBs and 55 saddles", "hops": [{"hop": "the proton moves to another O", "saddles_on_the_way": 2, "H_moves_Å": [3.22], "film's_change": {"furthest_move": "In by 0.66 Å", "move_over_0.5_Å": "1 In and 1 O", "bonds_made": "2 In–O"}, "saddle": {"its_unstable_mode_moves_most": "H", "hydrogen": [{"nearest_O_Å": 1.147, "next_O_Å": 1.34, "between_those_O_Å": 2.42, "nearest_O's_metals": "In at 2.13 Å (6 O), In at 2.21 Å (6 O), In at 2.22 Å (6 O)", "Bader_charge_e": 0.61}], "atoms_within_3.5_Å_of_the_moving_H_xyz": "H 0.00 0.00 0.00; O 0.81 -0.81 -0.07; O -1.22 0.44 0.35; In -0.89 -1.96 0.49; In 2.22 -0.16 1.50; O -0.46 1.06 -2.49; O 0.79 0.92 2.49; In -1.89 1.81 -1.09; O 2.51 1.48 0.06; In -1.19 1.53 2.20; O -1.80 -1.90 -1.43; In 1.77 1.42 -2.07; O -0.44 3.01 0.93; In 1.98 -2.24 -1.30; O 1.84 -0.54 -2.70; O -0.40 -2.10 2.54; In -0.60 -1.11 -3.07", "imaginary_wavenumber_cm⁻¹": 816}, "end": {"hydrogen_is": "a hydroxyl", "hydrogen": [{"nearest_O_Å": 0.971, "next_O_Å": 2.27, "between_those_O_Å": 3.18, "nearest_O's_metals": "In at 2.14 Å (6 O), In at 2.20 Å (6 O), In at 2.28 Å (6 O)", "Bader_charge_e": 0.58}]}, "end_over_the_start_eV": {"r²SCAN": 0.26, "HSE06": 0.33, "DD-PBE0": 0.32, "HISS": 0.36, "HSE06, relaxed": 0.33}, "barrier_eV": {"r²SCAN": 0.65, "HSE06": 0.73, "DD-PBE0": 0.72, "HISS": 0.81, "HSE06, relaxed": 0.72}, "barrier's_range_across_methods": {"eV": 0.17, "percent_of_their_mean": 23}, "zero-point_change_eV": -0.12, "other_saddles_that_slow_it": [{"over_r²SCAN's_highest_eV": {"r²SCAN": -0.07, "HSE06": -0.14, "DD-PBE0": -0.13, "HISS": -0.21}, "imaginary_wavenumber_cm⁻¹": 391, "zero-point_change_eV": -0.01, "prefactor_THz": {"100 °C": 19.0, "250 °C": 23.0, "400 °C": 27.0}}], "rates": {"100 °C": {"prefactor_THz": 1900.0, "log10_of_the_rate_per_second": {"r²SCAN": 5.4, "HSE06": 5.1, "DD-PBE0": 5.1, "HISS": 4.3, "HSE06, relaxed": 5.1}, "range_in_decades": 1.2, "H's_rate_over_D's": 1.3}, "250 °C": {"prefactor_THz": 750.0, "log10_of_the_rate_per_second": {"r²SCAN": 7.7, "HSE06": 7.5, "DD-PBE0": 7.5, "HISS": 6.9, "HSE06, relaxed": 7.5}, "range_in_decades": 0.8, "H's_rate_over_D's": 1.2}, "400 °C": {"prefactor_THz": 480.0, "log10_of_the_rate_per_second": {"r²SCAN": 9.0, "HSE06": 8.8, "DD-PBE0": 8.8, "HISS": 8.4, "HSE06, relaxed": 8.8}, "range_in_decades": 0.6, "H's_rate_over_D's": 1.2}}, "notes": ["Its rates, and H's over D's (in r²SCAN), count the other saddle given too, while the barrier and the prefactor beside them are those of r²SCAN's highest alone. A height over it is from single points at both saddles, as the search left them, with spin tested only at a narrow gap. Relaxed HSE06 takes HSE06's."]}, {"hop": "the proton moves to another O", "saddles_on_the_way": 3, "H_moves_Å": [2.81], "film's_change": {"furthest_move": "O by 0.93 Å", "move_over_0.5_Å": "2 O and 1 In", "bonds_broken": "1 In–O", "bonds_made": "2 In–O and 1 Hf–O"}, "saddle": {"its_unstable_mode_moves_most": "H", "hydrogen": [{"nearest_O_Å": 1.223, "next_O_Å": 1.24, "between_those_O_Å": 2.45, "nearest_O's_metals": "In at 2.12 Å (5 O), Hf at 2.27 Å (7 O), In at 2.30 Å (6 O)", "Bader_charge_e": 0.61}], "atoms_within_3.5_Å_of_the_moving_H_xyz": "H 0.00 0.00 0.00; O -0.99 0.69 -0.20; O 0.93 -0.82 0.00; O 0.58 0.84 2.21; In 1.78 0.00 -1.74; O -0.65 -2.11 -1.48; In -0.53 -2.57 0.56; In -1.71 -0.47 -2.05; In 2.24 -0.36 1.61; O -1.94 -1.33 1.50; Hf -2.07 0.62 1.80; In -0.86 2.80 -0.41; O 3.03 0.88 0.05; O 1.62 2.16 -1.80; O 0.08 0.15 -3.25", "imaginary_wavenumber_cm⁻¹": 921}, "end": {"hydrogen_is": "a hydroxyl", "hydrogen": [{"nearest_O_Å": 0.997, "next_O_Å": 1.79, "between_those_O_Å": 2.69, "nearest_O's_metals": "In at 2.14 Å (5 O), Hf at 2.38 Å (6 O), In at 2.44 Å (6 O)", "Bader_charge_e": 0.59}]}, "end_over_the_start_eV": {"r²SCAN": 0.26, "HSE06": 0.28, "DD-PBE0": 0.27, "HISS": 0.3, "HSE06, relaxed": 0.27}, "barrier_eV": {"r²SCAN": 0.74, "HSE06": 0.68, "DD-PBE0": 0.69, "HISS": 0.67, "HSE06, relaxed": 0.67}, "barrier's_range_across_methods": {"eV": 0.07, "percent_of_their_mean": 10}, "zero-point_change_eV": -0.07, "other_saddles_that_slow_it": [{"over_r²SCAN's_highest_eV": {"r²SCAN": -0.12, "HSE06": -0.13, "DD-PBE0": -0.13, "HISS": -0.15}, "imaginary_wavenumber_cm⁻¹": 56, "zero-point_change_eV": 0.04, "prefactor_THz": {"100 °C": 0.43, "250 °C": 0.61, "400 °C": 0.74}}, {"over_r²SCAN's_highest_eV": {"r²SCAN": -0.15, "HSE06": -0.13, "DD-PBE0": -0.13, "HISS": -0.15}, "imaginary_wavenumber_cm⁻¹": 163, "zero-point_change_eV": 0.03, "prefactor_THz": {"100 °C": 1.3, "250 °C": 1.9, "400 °C": 2.3}}], "rates": {"100 °C": {"prefactor_THz": 60.0, "log10_of_the_rate_per_second": {"r²SCAN": 3.1, "HSE06": 3.9, "DD-PBE0": 3.9, "HISS": 4.3, "HSE06, relaxed": 4.0}, "range_in_decades": 1.2, "H's_rate_over_D's": 1.3}, "250 °C": {"prefactor_THz": 27.0, "log10_of_the_rate_per_second": {"r²SCAN": 5.6, "HSE06": 6.2, "DD-PBE0": 6.2, "HISS": 6.5, "HSE06, relaxed": 6.3}, "range_in_decades": 0.8, "H's_rate_over_D's": 1.2}, "400 °C": {"prefactor_THz": 18.0, "log10_of_the_rate_per_second": {"r²SCAN": 7.0, "HSE06": 7.5, "DD-PBE0": 7.5, "HISS": 7.7, "HSE06, relaxed": 7.5}, "range_in_decades": 0.7, "H's_rate_over_D's": 1.1}}, "notes": ["Its rates, and H's over D's (in r²SCAN), count the other saddles given too, while the barrier and the prefactor beside them are those of r²SCAN's highest alone. A height over it is from single points at both saddles, as the search left them, with spin tested only at a narrow gap. Relaxed HSE06 takes HSE06's."]}, {"hop": "the proton moves to another O", "saddles_on_the_way": 2, "H_moves_Å": [2.93], "film's_change": {"furthest_move": "In by 0.84 Å", "move_over_0.5_Å": "1 In", "bonds_broken": "1 In–O", "bonds_made": "2 In–O"}, "saddle": {"its_unstable_mode_moves_most": "H", "hydrogen": [{"nearest_O_Å": 1.215, "next_O_Å": 1.26, "between_those_O_Å": 2.48, "nearest_O's_metals": "In at 2.11 Å (6 O), In at 2.16 Å (6 O), In at 2.42 Å (6 O)", "Bader_charge_e": 0.6}], "atoms_within_3.5_Å_of_the_moving_H_xyz": "H 0.00 0.00 0.00; O -0.44 0.21 1.11; O 0.50 -0.24 -1.13; In -0.75 -1.92 1.29; O -0.25 2.46 -0.15; O 1.41 -1.75 1.21; In -0.68 1.39 -2.04; In 1.19 1.95 1.55; In 2.59 -0.94 -0.38; In -1.95 1.68 1.09; O -2.62 1.01 -0.93; O 2.72 1.21 0.23; In 0.10 -2.10 -2.29; O -2.59 -1.75 0.40; O -0.32 -3.21 -0.49; O -1.72 -1.22 -2.71; O 1.21 0.59 3.22", "imaginary_wavenumber_cm⁻¹": 985}, "end": {"hydrogen_is": "a hydroxyl", "hydrogen": [{"nearest_O_Å": 0.971, "next_O_Å": 2.34, "between_those_O_Å": 3.3, "nearest_O's_metals": "In at 2.24 Å (6 O), In at 2.29 Å (6 O), In at 2.48 Å (6 O)", "Bader_charge_e": 0.56}]}, "end_over_the_start_eV": {"r²SCAN": 0.26, "HSE06": 0.36, "DD-PBE0": 0.35, "HISS": 0.45, "HSE06, relaxed": 0.36}, "barrier_eV": {"r²SCAN": 0.82, "HSE06": 0.99, "DD-PBE0": 0.97, "HISS": 1.19, "HSE06, relaxed": 0.98}, "barrier's_range_across_methods": {"eV": 0.38, "percent_of_their_mean": 38}, "zero-point_change_eV": -0.17, "rates": {"100 °C": {"prefactor_THz": 40000.0, "log10_of_the_rate_per_second": {"r²SCAN": 5.6, "HSE06": 3.3, "DD-PBE0": 3.5, "HISS": 0.5, "HSE06, relaxed": 3.4}, "range_in_decades": 5.1, "H's_rate_over_D's": 3.9}, "250 °C": {"prefactor_THz": 11000.0, "log10_of_the_rate_per_second": {"r²SCAN": 8.2, "HSE06": 6.5, "DD-PBE0": 6.7, "HISS": 4.6, "HSE06, relaxed": 6.6}, "range_in_decades": 3.6, "H's_rate_over_D's": 2.5}, "400 °C": {"prefactor_THz": 6200.0, "log10_of_the_rate_per_second": {"r²SCAN": 9.7, "HSE06": 8.4, "DD-PBE0": 8.5, "HISS": 6.9, "HSE06, relaxed": 8.5}, "range_in_decades": 2.8, "H's_rate_over_D's": 2.0}}, "notes": ["Its prefactor is unusually large, as the modes are much softer at the saddle. The harmonic rate may be too high, or another of its saddles may limit it."]}], "notes": ["It also shifts to and from a neighbouring place, over less than 0.2 eV and with too low a barrier back to count as a hop."]}, {"charge": "−1", "start": {"hydrogen_is": "H on metal", "hydrogen": [{"nearest_O_Å": 2.459, "its_metals": "In at 1.72 Å (4 O), In at 2.22 Å (5 O)", "Bader_charge_e": -0.35}]}, "search": "58 relaxations at neighbouring places, 23 NEBs and 28 saddles", "ionising": "It can give electrons to the conduction band, as it becomes a hydroxyl. In r²SCAN the lowest such way found has its top 1.05 eV over the start. That is only an upper bound, and has no rate, since the band lies well over its true edge at this k-point.", "hops": [{"hop": "from H on metal to a hydroxyl", "saddles_on_the_way": 1, "H_moves_Å": [2.39], "film's_change": {"furthest_move": "Hf by 0.66 Å", "move_over_0.5_Å": "1 Hf and 2 O", "bonds_broken": "2 In–O", "bonds_made": "1 Hf–O"}, "saddle": {"its_unstable_mode_moves_most": "H", "hydrogen": [{"nearest_O_Å": 1.517, "its_metals": "In at 1.78 Å (3 O), In at 2.44 Å (6 O)", "Bader_charge_e": -0.03}], "atoms_within_3.5_Å_of_the_moving_H_xyz": "H 0.00 0.00 0.00; O 0.64 0.83 1.10; In -0.82 -0.82 -1.35; In -0.14 -0.77 2.32; O -0.89 2.24 -1.20; In 2.62 1.11 0.42; O 2.41 1.18 -1.74; O 0.68 -1.41 -2.79; In 0.38 2.87 1.49; O 1.85 -1.43 2.38; O -0.75 -2.74 1.76; O -3.25 0.79 0.22; O -2.55 -2.10 -0.73; O -1.83 0.39 2.87", "imaginary_wavenumber_cm⁻¹": 445}, "end": {"hydrogen_is": "a hydroxyl", "hydrogen": [{"nearest_O_Å": 1.0, "next_O_Å": 1.75, "between_those_O_Å": 2.7, "nearest_O's_metals": "In at 2.17 Å (5 O), In at 2.21 Å (6 O), In at 2.25 Å (5 O)", "Bader_charge_e": 0.61}], "trapped_electrons": {"of_the_highest_filled_level": "In with 3 O has 34% (and gains 0.95 e)"}}, "end_over_the_start_eV": {"r²SCAN": -0.26, "HSE06": -0.33, "DD-PBE0": -0.32, "HISS": -0.12, "HSE06, relaxed": -0.34}, "barrier_eV": {"r²SCAN": 0.51, "HSE06": 0.5, "DD-PBE0": 0.51, "HISS": 0.61, "HSE06, relaxed": 0.5}, "barrier's_range_across_methods": {"eV": 0.11, "percent_of_their_mean": 21}, "zero-point_change_eV": -0.03, "rates": {"100 °C": {"prefactor_THz": 4.4, "log10_of_the_rate_per_second": {"r²SCAN": 5.8, "HSE06": 5.9, "DD-PBE0": 5.8, "HISS": 4.4, "HSE06, relaxed": 5.9}, "range_in_decades": 1.5, "H's_rate_over_D's": 1.7}, "250 °C": {"prefactor_THz": 3.1, "log10_of_the_rate_per_second": {"r²SCAN": 7.6, "HSE06": 7.7, "DD-PBE0": 7.6, "HISS": 6.6, "HSE06, relaxed": 7.7}, "range_in_decades": 1.1, "H's_rate_over_D's": 1.5}, "400 °C": {"prefactor_THz": 2.6, "log10_of_the_rate_per_second": {"r²SCAN": 8.6, "HSE06": 8.7, "DD-PBE0": 8.6, "HISS": 7.9, "HSE06, relaxed": 8.7}, "range_in_decades": 0.8, "H's_rate_over_D's": 1.4}}, "notes": ["At the end, in r²SCAN, the highest filled level lies over the conduction edge or within 0.3 eV of it, so in a larger cell the band may take its electrons."]}, {"hop": "H moves among the metals", "saddles_on_the_way": 2, "H_moves_Å": [1.89], "film's_change": {"furthest_move": "O by 1.37 Å", "move_over_0.5_Å": "15 O, 1 Hf and 3 In", "bonds_broken": "10 In–O and 4 Hf–O", "bonds_made": "7 In–O and 4 Hf–O"}, "saddle": {"its_unstable_mode_moves_most": "O", "hydrogen": [{"nearest_O_Å": 2.108, "its_metals": "In at 1.69 Å (3 O), In at 2.42 Å (6 O)", "Bader_charge_e": -0.3}], "moving_O's_metals": "In at 2.07 Å (6 O), In at 2.09 Å (6 O), In at 2.14 Å (6 O)", "atoms_within_3.5_Å_of_the_moving_O_xyz": "O 0.00 0.00 0.00; In 0.64 1.71 0.99; In -2.02 -0.54 -0.03; In 0.98 -1.70 -0.86; O -0.59 0.42 2.62; H 0.76 2.29 -1.35; O -1.21 -2.35 -0.90; O -1.83 0.38 -2.08; O 1.28 -2.22 1.18; Hf -0.06 -1.48 2.57; O 2.59 0.92 1.17; In -0.08 1.52 -2.60; O 2.79 -0.77 -1.46; O -2.14 -1.59 1.91; O 0.33 -1.82 -2.91; O -1.10 2.94 1.52", "imaginary_wavenumber_cm⁻¹": 92}, "end": {"hydrogen_is": "H on metal", "hydrogen": [{"nearest_O_Å": 2.196, "its_metals": "In at 1.70 Å (4 O)", "Bader_charge_e": -0.31}]}, "end_over_the_start_eV": {"r²SCAN": 0.34, "HSE06": 0.22, "DD-PBE0": 0.23, "HISS": 0.13, "HSE06, relaxed": 0.21}, "barrier_eV": {"r²SCAN": 0.76, "HSE06": 0.65, "DD-PBE0": 0.65, "HISS": 0.54, "HSE06, relaxed": 0.65}, "barrier's_range_across_methods": {"eV": 0.22, "percent_of_their_mean": 34}, "zero-point_change_eV": 0.01, "rates": {"100 °C": {"prefactor_THz": 4.1, "log10_of_the_rate_per_second": {"r²SCAN": 2.3, "HSE06": 3.9, "DD-PBE0": 3.8, "HISS": 5.3, "HSE06, relaxed": 3.8}, "range_in_decades": 3.0, "H's_rate_over_D's": 1.0}, "250 °C": {"prefactor_THz": 4.7, "log10_of_the_rate_per_second": {"r²SCAN": 5.4, "HSE06": 6.5, "DD-PBE0": 6.4, "HISS": 7.5, "HSE06, relaxed": 6.4}, "range_in_decades": 2.1, "H's_rate_over_D's": 1.0}, "400 °C": {"prefactor_THz": 5.1, "log10_of_the_rate_per_second": {"r²SCAN": 7.0, "HSE06": 7.9, "DD-PBE0": 7.8, "HISS": 8.7, "HSE06, relaxed": 7.8}, "range_in_decades": 1.6, "H's_rate_over_D's": 1.0}}}]}], "note_on_the_runs": "A run of rough relaxations has up to four, with the time of all and the steps of the longest.", "run_times": ["rough r²SCAN relaxations of a search, in our DFT code, 26 runs (156 atoms): 163 to 2,643 s each on 4 vCPUs (AMD EPYC, AMD EPYC 9755, Intel Xeon).", "rough r²SCAN bands, with their saddles and descents, in our DFT code, 66 runs (156 atoms): 256 to 14,853 s each on 4 vCPUs (AMD EPYC, AMD EPYC 9755, Intel Xeon).", "r²SCAN saddle search and single point, in our DFT code, 6 runs (156 atoms): 309 to 613 s each on 8 vCPUs (AMD EPYC, Intel Xeon).", "single points in HSE06, DD-PBE0, HISS, with the search for lower states, in our DFT code, 10 runs (156 atoms): 42 to 60 s each on one H100.", "HSE06 saddle search and single point, in our DFT code, 5 runs (156 atoms): 30 to 36 s each on one H100.", "r²SCAN relaxation and single point, in our DFT code, 5 runs (156 atoms): 263 to 646 s each on 8 vCPUs (AMD EPYC, Intel Xeon).", "HSE06 relaxation and single point, in our DFT code, 5 runs (156 atoms): 23 to 47 s each on one H100.", "the whole cell's rough r²SCAN force constants, by finite differences, in our DFT code, 10 runs (156 atoms): 165 to 219 s each on one H100.", "single points in r²SCAN, HSE06, DD-PBE0, HISS, with the search for lower states, in our DFT code, 5 runs (156 atoms): 46 to 64 s each on one H100."]}